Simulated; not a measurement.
{"formula": "Rb4AgAuAs2", "space_group": "C2/m", "property": "relaxed structure and formation energy", "method": {"name": "r²SCAN+rVV10", "program": "dft"}, "notes": ["A learned potential took the relaxation's first steps, and DFT finished it. No distortion of lower symmetry was looked for, except any that an order of spins or orbitals brings, so the crystal may be unstable against one.", "The values with spin–orbit coupling rest on a further run, with no atom moved. All the others leave it out.", "The hull is built from a list of measured and predicted phases of these elements, in the same method. Most of those were relaxed by a learned potential and then loosely by DFT, which in a few left the potential's cell as it was.", "In our tests the cohesive energies of 22 transition metals missed by 0.4 eV per atom on average, and a compound carries its elements' errors in proportion.", "The formation energy is relative to bcc Rb, fcc Ag, fcc Au and grey As.", "Our list of phases has no other structure of this formula, so none was compared.", "The gap in r²SCAN+rVV10 is typically 20 to 30% too narrow, by our tests."], "structure": {"cell": {"a": 7.908, "b": 10.367, "c": 6.204, "beta": 90.46}, "sites": [["Rb", "8j", 0.1466, 0.3292, 0.7468], ["Ag", "2a", 0, 0, 0], ["Au", "2c", 0, 0, 0.5], ["As", "4i", 0.2512, 0, 0.7492]], "relaxed_in": "r²SCAN+rVV10", "before_relaxation": {"source": "a calculated one from the Open Quantum Materials Database", "space_group": "C2/m", "cell": {"a": 7.988, "b": 10.571, "c": 6.39, "beta": 90.32}, "sites": [["Rb", "8j", 0.1494, 0.3286, 0.7476], ["Ag", "2a", 0, 0, 0], ["Au", "2c", 0, 0, 0.5], ["As", "4i", 0.2497, 0, 0.7485]]}}, "values": {"formation_energy_eV_per_atom": -0.527, "energy_above_hull_meV_per_atom": 0, "cohesive_energy_eV_per_atom": 2.58, "band_gap_eV": 1.31, "gap_is_direct": true, "least_direct_gap_eV": 1.31, "density_g_per_cm3": 5.2, "volume_Å3_per_atom": 31.79, "magnetic_order": "none", "formation_energy_with_spin_orbit_eV_per_atom": -0.525, "band_gap_with_spin_orbit_eV": 1.26, "least_direct_gap_with_spin_orbit_eV": 1.26, "dimensions_of_bonding": 3, "is_polar": false, "nearest_neighbours_Å": {"Au–As": 2.51, "Ag–As": 2.53, "Rb–As": 3.51}, "neighbours": {"Rb": "4 As at 3.51 to 3.68 Å, 1 Rb at 3.54 Å, 1 Ag at 3.65 Å and 1 Au at 3.65 Å [RbAs₄, with angles of 87 to 133°]", "Ag": "2 As at 2.53 Å (180° apart) and 2 Au at 3.10 Å", "Au": "2 As at 2.51 Å (180° apart) and 2 Ag at 3.10 Å", "As": "1 Au at 2.51 Å, 1 Ag at 2.53 Å (Au–As–Ag 76°) and 8 Rb at 3.51 to 3.68 Å"}, "lowest_mixture_of_other_formulas": [{"formula": "Rb2AgAs", "space_group": "Cmcm", "share_of_atoms": 0.5, "formation_energy_eV_per_atom": -0.463, "structure_is_by_analogy": true}, {"formula": "Rb2AuAs", "space_group": "Cmcm", "share_of_atoms": 0.5, "formation_energy_eV_per_atom": -0.584, "structure_is_by_analogy": true}], "energy_above_that_mixture_meV_per_atom": -3}, "notes_on_the_results": {"notes": ["The relaxed crystal is itself among the listed phases, one from OQMD.", "No moments survive from a start with parallel spins.", "The band gap is direct, at Γ."], "on_the_method": {"known_error": "On compounds with a large volume per atom in our tests, it missed measured formation enthalpies by 0.06 eV per atom and volumes by 1.7% on average. Its competing phases and elements may have used any of our builds. Put on one zero, their energies agreed within 0.13 meV per atom in nine of ten, but about one magnetic run in fifty ended in another state."}}, "run_times": {"relaxation_and_ground_state": ["The learned potential PET-MAD, first guess at the structure, which DFT may not use (8 atoms): 10 s on 4 vCPUs (AMD EPYC).", "r²SCAN+rVV10 single point, 3 runs (8 atoms): from 7 s (24 k-points) to 18 s (144 k-points) on 4 vCPUs (AMD EPYC), summing to 40 s.", "r²SCAN+rVV10 relaxation (8 atoms, 36 k-points, 5 steps): 18 s on 4 vCPUs (AMD EPYC).", "r²SCAN+rVV10 single point with band energies (8 atoms, 36 k-points, bands at 100 k-points): 12 s on 16 vCPUs (AMD EPYC).", "r²SCAN+rVV10 single point with band energies (8 atoms, 36 k-points, bands at 5 k-points): 10 s on 4 vCPUs (AMD EPYC).", "r²SCAN+rVV10+SOC single point with band energies (8 atoms, 24 k-points, bands at 10 k-points): 8 s on 16 vCPUs (AMD EPYC).", "Together these used 11 vCPU-minutes."]}}